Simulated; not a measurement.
{"formula": "Zr2Pd2InBi", "space_group": "I-42d", "property": "dielectric response", "method": {"name": "r²SCAN perturbation theory, at 0 K", "program": "dft", "known_error": "In our tests of r²SCAN on salts of Pb or Bi, without spin–orbit coupling, the static permittivity was typically 17% from the measured one and up to 68% (12 crystals), and the electronic permittivity was typically 26% too low where it was over 10 (6 crystals)."}, "notes": ["The indices and the reflectance, at normal incidence, hold well below the gap and above the vibrations, and the polarisability is by Clausius and Mossotti's relation. A single permittivity is a mean over directions, and the single index and the reflectance follow from the mean electronic permittivity. The principal indices are listed lowest first, and the birefringence is their spread.", "Tensors have x along a and y in the plane of a and b, and a Born tensor is that of the atom at its site's listed position, with a row for each direction of the field.", "The listed frequencies are harmonic, at Γ and transverse, with each degenerate set given once. Stability away from Γ wasn't calculated.", "The static permittivity is for a cell that keeps its shape, so it leaves out any part from a piezoelectric strain.", "The remaining notes are on the crystal's structure and ground state.", "Without spin–orbit coupling, the gap in r²SCAN of a compound of Pb, Bi or Po can be far wider than the real one, as it is in PbTe and Bi₂Te₃."], "caution": "Some of these results are doubtful; see the notes after them.", "values": {"static_permittivity": 25.1, "electronic_permittivity": 20.9, "ionic_permittivity": 4.2, "refractive_index": 4.57, "principal_refractive_indices": [4.565, 4.565, 4.581], "birefringence": 0.016, "reflectance_below_the_gap": 0.411, "electronic_polarisability_Å3_per_formula_unit": 27.5, "static_permittivity_tensor": [[25.0, 0, 0], [0, 25.0, 0], [0, 0, 25.2]], "electronic_permittivity_tensor": [[20.8, 0, 0], [0, 20.8, 0], [0, 0, 21.0]], "born_charges_e": [{"site": "Zr", "mean": 2.67, "tensor": [[2.92, 0.45, 0], [0.45, 2.46, 0], [0, 0, 2.65]]}, {"site": "Pd", "mean": -3.37, "tensor": [[-3.4, 0, 0], [0, -3.36, -0.29], [0, -0.68, -3.35]]}, {"site": "In", "mean": 0.71, "tensor": [[0.77, 0.12, 0], [-0.12, 0.77, 0], [0, 0, 0.61]]}, {"site": "Bi", "mean": 0.67, "tensor": [[0.62, -0.19, 0], [0.19, 0.62, 0], [0, 0, 0.79]]}], "infrared_active_frequencies_cm-1": [83, 93, 94, 102, 126, 134, 156, 158, 177, 183, 188, 190, 194, 198], "permittivity_that_each_adds": [0.0, 0.0, 0.03, 0.0, 0.03, 0.0, 0.01, 0.02, 0.45, 1.84, 0.92, 0.38, 0.2, 0.3], "other_optical_frequencies_cm-1": [86, 110, 142, 142, 161, 170, 172, 174, 195], "highest_polar_longitudinal_frequency_cm-1": 206}, "structure": {"cell": {"a": 6.414, "c": 12.87}, "sites": [["Zr", "8c", 0, 0, 0.2447], ["Pd", "8d", 0.247, 0.25, 0.125], ["In", "4a", 0, 0, 0], ["Bi", "4b", 0, 0, 0.5]], "relaxed_in": "r²SCAN", "starting_structure": "a calculated one from the Open Quantum Materials Database"}, "ground_state": {"method": "r²SCAN", "program": "dft", "energy_above_hull_meV_per_atom": 0, "magnetic_order": "none"}, "notes_on_the_results": {"notes": ["The k-mesh may be coarse for the vibrations. It wasn't refined further, since a small error in their forces would change the static permittivity by under 4%.", "The least direct gap is only 0.50 eV in r²SCAN, whose gaps are usually too narrow, and spin–orbit coupling is left out, so the electronic permittivity and the figures that follow from it may be far off.", "Of the 4.20 that the ions add to the mean permittivity, 1.84 comes from the vibration at 183 cm⁻¹ (kinetic energy 53% Zr and 40% Pd), 0.92 from that at 188 cm⁻¹ (49% Pd and 44% Zr) and 0.45 from that at 177 cm⁻¹ (61% Pd and 37% In). The polar vibrations' mean frequency, weighted by what each adds and taken over inverse squares, is 185 cm⁻¹.", "The lowest optical vibration's kinetic energy is 74% Bi and 18% Pd, and the highest one's 61% Zr, 19% In and 16% Pd."]}, "run_times": {"this_property": ["r²SCAN DFPT Γ-point phonons, permittivity and Born charges with their ground state (12 atoms, 147 k-points, further k-points of its own for the field's response): 99 s on 16 vCPUs (AMD EPYC)."]}}